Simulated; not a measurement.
{"formula": "Pb2MnTeO6", "space_group": "Fm-3m", "property": "phonon spectrum", "method": {"name": "harmonic phonons by finite displacements in r²SCAN+U", "program": "Our DFT code for the forces and phonopy 4.13 for the interpolation, with our own scripts for the force constants and sums", "known_error": "In our tests of r²SCAN, 11 of 136 crystals with a measured structure had an imaginary mode, and in 7 crystals whose lowest mode was at 20i to 73i cm⁻¹, VASP's lay within 9 cm⁻¹ of it."}, "notes": ["The force constants are from frozen waves at 4 distinct wavevectors, on a superlattice that is at least 11 Å across.", "Its magnetic state has less symmetry than its space group, as has any distortion that comes with it, which can split modes, and where it makes two kinds of one named point, the softer is listed.", "The LO–TO splitting is from Born charges and ε∞ found by perturbation theory in our DFT code with PBEsol+U, on the crystal as relaxed in PBEsol+U, with a U of 3.9 eV on Mn, so the longitudinal modes and the highest frequency are less sure than the rest.", "The zone's boundary is listed only where a wave doubles the cell.", "The dispersion's lines are in the reciprocal axes of the conventional cell, and run from Γ up to the wave that doubles the primitive cell. A point with * is interpolated, which is least sure for the lowest branches, and can make a real mode imaginary. At ζ = 0 the longitudinal modes have their shift for that direction. The moments make some equivalent directions unlike. Each line is only one of those, and its indices don't say which.", "A negative frequency is an imaginary one.", "The vibrations are calculated without spin–orbit coupling, which can shift them with such heavy atoms.", "The remaining notes are on the crystal's structure and ground state.", "In our tests on oxides, the gap in r²SCAN with a U missed measured ones by 0.5 eV on average, and was about as often too wide as too narrow.", "With spin–orbit coupling a gap in r²SCAN+U is usually too narrow, so it needn't be nearer the real one than the gap without.", "r²SCAN+U can choose the wrong magnetic order, or give one to a crystal that really has none."], "caution": "Some of these results are doubtful; see the notes after them.", "structure": {"cell": {"a": 8.099}, "sites": [["Pb", "8c", 0.25, 0.25, 0.25], ["Mn", "4a", 0, 0, 0], ["Te", "4b", 0.5, 0.5, 0.5], ["O", "24e", 0.262, 0, 0]], "relaxed_in": "r²SCAN+U (U = 1.7 eV on Mn)", "starting_structure": "a calculated one from the Open Quantum Materials Database"}, "values": {"has_imaginary_modes": true, "most_imaginary_frequency_cm-1": -144, "most_imaginary_at": "Γ", "highest_frequency_cm-1": 714, "optical_frequencies_at_gamma_cm-1": [-144, -144, -144, -79, -79, -79, 11, 11, 11, 206, 206, 210, 220, 220, 220, 329, 329, 330, 334, 335, 335, 574, 576, 643, 643, 645, 692], "frequencies_at_zone_boundary_cm-1": {"X": [-131, -53, -51, -40, -39, 21, 103, 104, 105, 121, 126, 154, 204, 206, 214, 231, 232, 242, 331, 331, 344, 344, 410, 437, 576, 645, 645, 651, 674, 699], "L": [-86, -85, -62, -50, -49, 52, 59, 60, 66, 77, 78, 182, 190, 213, 216, 223, 245, 245, 324, 324, 335, 335, 403, 417, 614, 616, 616, 619, 692, 714]}, "dispersion_cm-1": {"(ζ, 0, 0)": {"ζ = 0": [-144, -144, -144, -79, -79, 0, 0, 0, 11, 11, 11, 119, 206, 210, 220, 220, 220, 265, 329, 330, 334, 335, 335, 409, 574, 576, 643, 645, 689, 692], "ζ = 1/2*": [-138, -89, -86, -43, -43, 22, 37, 38, 67, 68, 82, 162, 207, 210, 222, 227, 227, 232, 323, 324, 344, 346, 374, 421, 576, 609, 644, 645, 680, 703], "ζ = 1": [-131, -53, -51, -40, -39, 21, 103, 104, 105, 121, 126, 154, 204, 206, 214, 231, 232, 242, 331, 331, 344, 344, 410, 437, 576, 645, 645, 651, 674, 699]}, "(ζ, ζ, 0)": {"ζ = 0": [-144, -144, -144, -79, -79, 0, 0, 0, 11, 11, 11, 119, 206, 210, 220, 220, 220, 265, 329, 330, 334, 335, 335, 409, 574, 576, 643, 645, 689, 692], "ζ = 1/2*": [-85, -82, -79, -17, 19, 34, 39, 60, 74, 82, 102, 163, 207, 214, 216, 217, 233, 252, 323, 330, 340, 341, 398, 420, 598, 616, 618, 646, 688, 711], "ζ = 1": [-131, -50, -50, -38, -38, 21, 104, 104, 105, 127, 127, 155, 203, 203, 217, 231, 231, 242, 331, 331, 344, 344, 410, 437, 575, 644, 644, 651, 673, 706]}, "(ζ, ζ, ζ)": {"ζ = 0": [-144, -144, -144, -79, -79, 0, 0, 0, 11, 11, 11, 119, 206, 208, 220, 220, 220, 267, 329, 330, 334, 335, 335, 409, 574, 576, 643, 644, 690, 692], "ζ = 1/4*": [-115, -113, -113, -60, -59, 15, 19, 29, 48, 49, 74, 134, 208, 211, 214, 233, 233, 251, 322, 323, 337, 338, 366, 417, 587, 590, 637, 638, 689, 705], "ζ = 1/2": [-86, -85, -62, -50, -49, 52, 59, 60, 66, 77, 78, 182, 190, 213, 216, 223, 245, 245, 324, 324, 335, 335, 403, 417, 614, 616, 616, 619, 692, 714]}}, "density_of_states": {"bin_width_cm-1": 40, "percent_of_modes": [5, 9, 7, 3, 2, 16, 4, 0, 14, 1, 5, 0, 0, 0, 3, 7, 4, 6], "percent_imaginary": 15.5}, "mean_frequency_cm-1": null, "zero_point_energy_meV_per_atom": null, "vibrational_entropy_J_per_K_mol_atoms": null, "isochoric_heat_capacity_J_per_K_mol_atoms": null}, "ground_state": {"method": "r²SCAN+U", "program": "our DFT code", "energy_above_hull_meV_per_atom": 27, "magnetic_order": "antiferromagnetic"}, "notes_on_the_results": {"notes": ["There are imaginary modes at 4 of the 4 wavevectors that were calculated. The lowest calculated mode is 144i cm⁻¹ at Γ. It has 100% of its kinetic energy on O. O moves furthest. So the crystal would distort at 0 K, unless zero-point motion prevents it. Heat can make such a structure stable, which harmonic phonons can't show.", "The optical frequencies at Γ are without the shift of the longitudinal modes, which takes none above the highest.", "The sums over the modes don't count as values, since they need every mode to be real. With every imaginary mode, which is 15.5% of all, taken as a real one of the same size, the sums over the zone give a mean frequency of 275 cm⁻¹, a zero-point energy of 51.2 meV per atom, and at 298 K an entropy of 31.0 and a heat capacity of 20.6 J/(K·mol of atoms). The lowest gap in the spectrum runs from 182 to 190 cm⁻¹.", "The forces are those of its calculated antiferromagnetic order at 0 K."]}, "run_times": {"this_property": ["Our DFT code, r²SCAN+U single point (20 atoms, 108 k-points, spin-polarised): 27 s on 4 vCPUs (AMD EPYC).", "Our DFT code, r²SCAN+U single point, 29 runs (spin-polarised): from 16 s (20 atoms, 108 k-points) to 42 s (40 atoms, 54 k-points) on 16 vCPUs (AMD EPYC), summing to 14 min.", "Our DFT code, PBEsol+U single point (20 atoms, 36 k-points, spin-polarised): 8 s on 4 vCPUs (AMD EPYC 9R14).", "Our DFT code, PBEsol+U relaxation, 2 runs (20 atoms, spin-polarised): 13 s (36 k-points, 5 steps) and 14 s (150 k-points, 2 steps) on 4 vCPUs (AMD EPYC).", "Our DFT code, PBEsol+U single point with band energies, 2 runs (20 atoms, 150 k-points, spin-polarised): 11 s (bands at 6 k-points) and 39 s (bands at 64 k-points) on 4 vCPUs.", "Our DFT code, PBEsol+U DFPT permittivity and Born charges with their ground state (20 atoms, 96 k-points, 384-point k-mesh for the field's response in a reduced basis, spin-polarised): 4.6 min on 16 vCPUs (Intel Xeon).", "phonopy, phonon spectrum and thermal properties from given force constants (10 atoms): 2 s on 4 vCPUs (AMD EPYC).", "phonopy, phonon density of states from given force constants (10 atoms): 2 s on 4 vCPUs (AMD EPYC).", "phonopy, phonon dispersion from given force constants (10 atoms): 2 s on 4 vCPUs (AMD EPYC).", "Together these used 5.2 vCPU-hours."]}}